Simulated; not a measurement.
{"formula": "BaIn2CrF8", "space_group": "P-1", "property": "pair of antisites", "of": {"defect": "two of Ba, Cr and In on each other's sites", "charge": 0}, "method": {"name": "r²SCAN+U (U = 1 eV on Cr) supercell, relaxed in a fixed cell", "program": "dft", "known_error": "It wasn't checked against measurement; in our tests larger cells changed it by up to 0.52 eV, and may change it by more where the two atoms aren't neighbours or leave their sites."}, "notes": ["Only the neutral defect was calculated, though in a crystal with a gap a charged one may cost less.", "The remaining notes are on the crystal's structure and ground state.", "In our tests on five chlorides and bromides, the gap in r²SCAN with a U was up to 1.5 eV too narrow. We have tested no fluoride, whose gap may be several eV too narrow.", "r²SCAN+U can choose the wrong magnetic order, or give one to a crystal that really has none."], "caution": "The crystal's structure or ground state is in some doubt; see the notes after the results.", "values": {"energy_to_exchange_two_nearby_atoms_eV": null}, "structure": {"cell": {"a": 6.334, "b": 4.317, "c": 7.589, "alpha": 80.39, "beta": 77.21, "gamma": 74.98}, "sites": [["Ba", "1a", 0, 0, 0], ["In", "2i", 0.4315, 0.4305, 0.6804], ["Cr", "1b", 0, 0, 0.5], ["F", "2i", 0.0678, 0.6041, 0.6665], ["F", "2i", 0.2221, 0.836, 0.2864], ["F", "2i", 0.3468, -0.0366, 0.7217], ["F", "2i", 0.2861, 0.4117, 0.9516]], "relaxed_in": "r²SCAN+U (U = 1 eV on Cr)", "starting_structure": "a calculated one from the Alexandria database"}, "ground_state": {"method": "r²SCAN+U", "program": "dft", "energy_above_hull_meV_per_atom": 82, "magnetic_order": "ferromagnetic", "kind_of_order_is_decided_in_this_method": false}, "notes_on_the_results": {"notes": ["Its energy isn't settled. Of the 19 atoms over 5.1 Å away, it moves 3 by more than the 0.5 Å that is allowed. The largest such move is F's 0.67 Å, so the supercell may be too small for it, or the crystal unstable. In a supercell of 72 atoms that repeats every 10.5 Å, the calculation gave 1.04 eV for the exchange of Cr–In (3.53 Å). The swap is set against the supercell relaxed without it, which lies 0.07 eV under the undistorted crystal. A lone swap's energy in this crystal may be very different, so nothing here counts as a value. A learned potential (PET-OMat) gave DFT its first guess.", "The remaining notes are on the crystal's structure and ground state.", "The crystal's relaxation moved far from the starting structure.", "The magnetic order is undecided, since the lowest states are too close to rank with confidence.", "The gap depends on the order: in r²SCAN+U and on the same k-points, another state, with opposed spins and no net moment, has a gap that is 0.05 eV wider."]}, "run_times": {"this_property": ["The learned potential PET-OMat, relaxations of a supercell with an antisite pair (72 atoms, 4 defect positions): 1.8 min on 16 vCPUs (AMD EPYC).", "r²SCAN+U relaxation in a fixed cell, 7 runs (72 atoms, 8 k-points, spin-polarised): from 89 s (9 steps) to 5.0 min (24 steps) on 16 vCPUs, summing to 19 min.", "r²SCAN+U single point, 9 runs (spin-polarised): from 13 s (12 atoms, 108 k-points) to 86 s (72 atoms, 18 k-points) on 16 vCPUs, summing to 8.9 min.", "r²SCAN+U single point (12 atoms, 48 k-points, spin-polarised): 11 s on 4 vCPUs (Intel Xeon).", "Together these used 7.9 vCPU-hours.", "Its runs, timed or not, include those on the perfect crystal."]}}